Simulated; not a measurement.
{"formula": "Zr2MnIn", "space_group": "Pmma", "property": "Bader charges", "method": {"name": "r²SCAN, with Bader's analysis of the density", "program": "our DFT code", "known_error": "In our tests on over 100 crystals, our DFT code's and VASP's mean charges of an element differed by 0.01 e in the median, and by about 0.3 e at most, in perchlorates, where our DFT code's match a calculation with all the electrons."}, "notes": ["A Bader charge is not an oxidation state: in a salt it's usually smaller, and in an alloy it also counts how the atoms share the space.", "Our own script averages the atoms' charges, and gives any maximum of the density on a bond between two like atoms of a non-metal or metalloid to those atoms.", "Electrons between the atoms, as in an electride, count as an atom's unless the density has a maximum there.", "The remaining notes are on the crystal's structure and ground state.", "r²SCAN can give a metal moments that are too large, or that the real one lacks, and can choose the wrong order."], "caution": "The crystal's structure or ground state is in some doubt; see the notes after the results.", "structure": {"cell": {"a": 4.776, "b": 6.791, "c": 5.102}, "sites": [["Zr", "4k", 0.25, 0.2261, 0.2149], ["Mn", "2e", 0.25, 0, 0.6648], ["In", "2f", 0.25, 0.5, 0.7167]], "relaxed_in": "r²SCAN", "starting_structure": "a calculated one from the Alexandria database"}, "values": {"mean_charges_e": {"Zr": 0.92, "Mn": -0.82, "In": -1.02}, "mean_basin_volumes_Å3": {"Zr": 18.2, "Mn": 19.8, "In": 26.6}}, "ground_state": {"method": "r²SCAN", "program": "our DFT code", "energy_above_hull_meV_per_atom": 108, "magnetic_order": "antiferromagnetic"}, "notes_on_the_results": {"notes": ["The remaining notes are on the crystal's structure and ground state.", "The crystal's relaxation began in space group P4/mmm with 4 atoms in the primitive cell, and didn't keep that symmetry.", "Against the structure on which the magnetic orders were first compared, the lowest one's relaxation strains the crystal by up to 3.4% and shifts atoms by up to 0.42 Å."]}, "run_times": {"this_property": ["Our DFT code, r²SCAN single point with Bader charges (16 atoms, 288 k-points, spin-polarised): 46 s on 16 vCPUs (AMD EPYC)."]}}